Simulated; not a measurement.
{"formula": "PdTi2S4", "space_group": "Fd-3m", "property": "electric field gradients and quadrupole couplings", "method": {"name": "r²SCAN", "program": "dft", "known_error": "In our tests on 74 crystals, 83 quadrupole couplings of various elements lay typically 10% from the measured ones, and within 25% four times in five, though small ones can be far off."}, "notes": ["The gradients are for atoms at rest. Vzz is the tensor's principal value of largest size. A coupling is the size of eQVzz/h, for the isotope's tabulated quadrupole moment Q (Stone, IAEA, INDC(NDS)-0833, 2021)."], "caution": "Some of these results are doubtful; see the notes after them.", "structure": {"origin_choice": 2, "cell": {"a": 10.109}, "sites": [["Pd", "8a", 0.125, 0.125, 0.125], ["Ti", "16d", 0.5, 0.5, 0.5], ["S", "32e", 0.2582, 0.2582, 0.2582]], "relaxed_in": "r²SCAN", "starting_structure": "a calculated one from the Alexandria database"}, "values": {"sites": {"Pd": {"Vzz_1e21_V_per_m2": 0.0}, "Ti": {"Vzz_1e21_V_per_m2": 0.0}, "S": {"Vzz_1e21_V_per_m2": 2.36, "asymmetry": 0.0, "isotope": "33S", "quadrupole_coupling_size_MHz": 3.96, "highest_NQR_line_MHz": 1.98}}}, "ground_state": {"method": "r²SCAN", "program": "dft", "energy_above_hull_meV_per_atom": 28, "magnetic_order": "none"}, "notes_on_the_results": {"notes": ["At Ti, Vzz is under 0.005 in size, and is counted as zero.", "At S, a coarser mesh of k-points may change the gradient by up to a quarter, or by 0.04 × 10²¹ V/m² where it is small.", "The remaining notes are on the crystal's structure and ground state.", "Another structure of this formula, one built by analogy with a form of NiTi₂S₄, in space group C2/m, lies 21 meV per atom below the crystal."]}, "run_times": {"this_property": ["r²SCAN single point with electric field gradients, 2 runs (14 atoms): 9 s (7×7×7 k-mesh) and 12 s (9×9×9 k-mesh) on 4 vCPUs (AMD EPYC)."]}}